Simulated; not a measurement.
{"formula": "SrYAl3O7", "space_group": "Cmm2", "property": "electric field gradients and quadrupole couplings", "method": {"name": "r²SCAN", "program": "dft", "known_error": "In our tests on 74 crystals, 83 quadrupole couplings of various elements lay typically 10% from the measured ones, and within 25% four times in five, though small ones can be far off."}, "notes": ["The gradients are for atoms at rest. Vzz is the tensor's principal value of largest size. A coupling is the size of eQVzz/h, for the isotope's tabulated quadrupole moment Q (Stone, IAEA, INDC(NDS)-0833, 2021). A site's number counts its element's sites in the structure's order.", "The remaining notes are on the crystal's structure and ground state.", "The gap in r²SCAN is typically 20 to 30% too narrow, by our tests."], "caution": "Some of these results are doubtful; see the notes after them.", "structure": {"cell": {"a": 10.906, "b": 11.109, "c": 5.118}, "sites": [["Sr", "4e", 0, 0.1611, 0], ["Y", "4d", 0.3405, 0, 0.0268], ["Al", "4c", 0.25, 0.25, 0.4998], ["Al", "4d", 0.1498, 0, 0.47], ["Al", "4e", 0, 0.3601, 0.5496], ["O", "2a", 0, 0, 0.3583], ["O", "2b", 0, 0.5, 0.7127], ["O", "4d", 0.1628, 0, 0.8054], ["O", "4e", 0, 0.3746, 0.2106], ["O", "8f", 0.1257, 0.2897, 0.6952], ["O", "8f", 0.2203, 0.122, 0.3034]], "relaxed_in": "r²SCAN", "starting_structure": "a calculated one from the Materials Project"}, "values": {"sites": {"Sr": {"Vzz_1e21_V_per_m2": -7.49, "asymmetry": 0.57, "isotope": "87Sr", "quadrupole_coupling_size_MHz": 55.2, "highest_NQR_line_MHz": 8.95}, "Y": {"Vzz_1e21_V_per_m2": -13.3, "asymmetry": 0.35}, "Al1": {"Vzz_1e21_V_per_m2": -1.19, "asymmetry": 0.21, "Vzz_axis": "at 42° to its shortest bond (to O)", "isotope": "27Al", "quadrupole_coupling_size_MHz": 4.22, "highest_NQR_line_MHz": 1.26}, "Al2": {"Vzz_1e21_V_per_m2": -2.0, "asymmetry": 0.56, "Vzz_axis": "towards a neighbouring O", "isotope": "27Al", "quadrupole_coupling_size_MHz": 7.07, "highest_NQR_line_MHz": 2.01}, "Al3": {"Vzz_1e21_V_per_m2": -1.71, "asymmetry": 0.87, "Vzz_axis": "towards a neighbouring O", "isotope": "27Al", "quadrupole_coupling_size_MHz": 6.08, "highest_NQR_line_MHz": 1.64}, "O1": {"Vzz_1e21_V_per_m2": 1.83, "asymmetry": 0.24, "isotope": "17O", "quadrupole_coupling_size_MHz": 1.13, "highest_NQR_line_MHz": 0.336}, "O2": {"Vzz_1e21_V_per_m2": 0.55, "asymmetry": 0.83, "isotope": "17O", "quadrupole_coupling_size_MHz": 0.341, "highest_NQR_line_MHz": 0.093}, "O3": {"Vzz_1e21_V_per_m2": -1.33, "asymmetry": 0.69, "isotope": "17O", "quadrupole_coupling_size_MHz": 0.823, "highest_NQR_line_MHz": 0.229}, "O4": {"Vzz_1e21_V_per_m2": 1.8, "asymmetry": 0.91, "isotope": "17O", "quadrupole_coupling_size_MHz": 1.11, "highest_NQR_line_MHz": 0.299}, "O5": {"Vzz_1e21_V_per_m2": -2.07, "asymmetry": 0.13, "isotope": "17O", "quadrupole_coupling_size_MHz": 1.28, "highest_NQR_line_MHz": 0.383}, "O6": {"Vzz_1e21_V_per_m2": -2.2, "asymmetry": 0.68, "isotope": "17O", "quadrupole_coupling_size_MHz": 1.36, "highest_NQR_line_MHz": 0.38}}}, "ground_state": {"method": "r²SCAN", "program": "dft", "energy_above_hull_meV_per_atom": 18, "magnetic_order": "none"}, "notes_on_the_results": {"notes": ["By Löwdin's projections, Al1's p orbital along the axis of Vzz holds 0.41 electrons, and the two across it 0.40 each on average; Al2's p orbital along the axis of Vzz holds 0.44 electrons, and the two across it 0.41 each on average; Al3's p orbital along the axis of Vzz holds 0.44 electrons, and the two across it 0.41 each on average. These counts move charge from anions to cations, so they compare only between sites with like neighbours, and to about 0.03 electron. In our tests an imbalance of under 0.2 electron followed the gradient poorly.", "Where the asymmetry is near 1, Vzz's sign and axis say little."]}, "run_times": {"this_property": ["r²SCAN single point with electric field gradients (24 atoms, 128 k-points): 31 s on 4 vCPUs (AMD EPYC).", "r²SCAN single point (24 atoms, 128 k-points): 40 s on 4 vCPUs (AMD EPYC).", "Together these used 4.7 vCPU-minutes."]}}